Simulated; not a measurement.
{"formula": "CdNpI6", "space_group": "P-31m", "property": "band gap", "method": {"name": "HSE06, without phonons or spin–orbit coupling", "program": "dft", "known_error": "We have no test on such magnets, and in our tests on four magnetic dioxides of actinides HSE06 missed the measured gap by 0.3 eV on average."}, "notes": ["Whether the gap is direct is judged in the zone of the magnetic cell, which is twice as large as the crystal's primitive cell and folds its bands.", "Spin–orbit coupling, which is left out, splits a partly filled f shell, and may change this gap markedly.", "The remaining notes are on the crystal's structure and ground state.", "A partly filled 5f shell has several states in r²SCAN, and a calculation can end in one that is up to 0.1 eV per atom above the lowest, with another gap and another ranking of the magnetic orders.", "The ground state's moments on neptunium are the spins alone, without the orbital moments that spin–orbit coupling brings. The real moments on neptunium, and their order, may be quite different, or they may vanish.", "r²SCAN puts the filled 5f levels of neptunium too high and the empty ones too low, so the real gap may be much wider than r²SCAN's, as it was by 1.5 to 2 eV in our tests of three dioxides.", "r²SCAN+rVV10 can choose the wrong magnetic order, or give one to a crystal that really has none."], "structure": {"cell": {"a": 7.296, "c": 7.168}, "sites": [["Cd", "1a", 0, 0, 0], ["Np", "1b", 0, 0, 0.5], ["I", "6k", 0.3295, 0, 0.2498]], "relaxed_in": "r²SCAN+rVV10", "starting_structure": "a calculated one from the Alexandria database"}, "values": {"band_gap_eV": 1.94, "gap_type": "indirect", "least_direct_gap_eV": 1.97, "band_gap_with_spin_orbit_eV": null}, "ground_state": {"method": "r²SCAN+rVV10", "program": "dft", "energy_above_hull_meV_per_atom": 32, "band_gap_eV": 1.17, "band_gap_with_spin_orbit_eV": 1.12, "magnetic_order": "antiferromagnetic"}, "notes_on_the_results": {"notes": ["HSE06 with spin–orbit coupling isn't set up here for magnets. The change that the coupling makes in r²SCAN+rVV10 would leave a gap of 1.89 eV, but what it does to this partly filled shell there needn't hold in HSE06.", "The remaining notes are on the crystal's structure and ground state.", "The crystal's relaxation began in space group C2/m with 8 atoms in the primitive cell, and ended within 0.03 Å of the higher symmetry of space group P-31m."]}, "run_times": {"this_property": ["HSE06 single point with band energies, 2 runs (16 atoms, 12 k-points, bands at 10 k-points, spin-polarised): 11 to 19 min each on 32 vCPUs (Intel Xeon).", "PBEsol+U single point, with its SCF unconverged (16 atoms, 4 k-points, spin-polarised): 77 s on 4 vCPUs (Intel Xeon).", "PBEsol+U single point, 2 runs (16 atoms, 4 k-points, spin-polarised): 36 s to 7.9 min each on 4 vCPUs (Intel Xeon).", "PBEsol+U search for the lowest filling of the orbitals (16 atoms, 4 k-points, spin-polarised, light settings): 9.9 min on 4 vCPUs (Intel Xeon).", "Together these used 17 vCPU-hours."]}}